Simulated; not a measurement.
{"formula": "Y2Ir2O7", "space_group": "Fd-3m", "property": "relaxed structure and formation energy", "method": {"name": "r²SCAN", "program": "Our DFT code, and our DFT code for spin–orbit coupling, in r²SCAN's locally collinear form", "known_error": "On oxides and halides in our tests, it missed measured formation enthalpies by 0.07 eV per atom and volumes by 1% on average. Its competing phases and elements may have used any of our builds. Put on one zero, their energies agreed within 0.13 meV per atom in nine of ten, but about one magnetic run in fifty ended in another state."}, "notes": ["A learned potential took the relaxation's first steps, and DFT finished it. No distortion of lower symmetry was looked for, except any that an order of spins or orbitals brings, so the crystal may be unstable against one.", "The hull is built from a list of measured and predicted phases of these elements, in the same method. Most of those were relaxed by a learned potential and then loosely by DFT, which in a few left the potential's cell as it was.", "In our tests the cohesive energies of 22 transition metals missed by 0.4 eV per atom on average, and a compound carries its elements' errors in proportion.", "The states at the Fermi level are averaged over about 0.1 eV.", "A label such as O1 counts that element's sites, in the structure's order.", "The formation energy is relative to hcp Y (ferromagnetic in r²SCAN, unlike the real metal; the moments lower that metal by about 40 meV per Y atom), fcc Ir and O₂ molecules.", "Our list of phases has no other structure of this formula, so none was compared.", "Without a U, r²SCAN can turn an insulating oxide or halide with moments into a metal.", "The magnetic orders were compared without spin–orbit coupling, which is strong on Ir, and can change which is lowest.", "r²SCAN can give a metal moments that are too large, or that the real one lacks, and can choose the wrong order."], "caution": "Some of these results are doubtful; see the notes after them.", "values": {"formation_energy_eV_per_atom": -2.303, "energy_above_hull_meV_per_atom": 0, "cohesive_energy_eV_per_atom": 6.16, "band_gap_eV": 0.0, "states_at_fermi_level_per_eV_per_atom": 0.25, "unenhanced_sommerfeld_coefficient_mJ_per_K2_per_mol_of_atoms": 0.58, "density_g_per_cm3": 8.53, "volume_Å3_per_atom": 11.93, "magnetic_order": "ferromagnetic", "kind_of_order_is_decided_in_this_method": true, "net_moment_μB_per_formula_unit": 2.0, "formation_energy_with_spin_orbit_eV_per_atom": -2.324, "band_gap_with_spin_orbit_eV": 0.0, "states_at_fermi_level_with_spin_orbit_per_eV_per_atom": null, "dimensions_of_bonding": 3, "is_polar": false, "nearest_neighbours_Å": {"Ir–O": 2.0, "Y–O": 2.2}, "neighbours": {"Y": "8 O (2 at 2.20 and 6 at 2.44 Å) [distorted YO₈ cube]", "Ir": "6 O at 2.00 Å [IrO₆ octahedron, angles 81 to 99°]", "O1": "4 Y at 2.20 Å", "O2": "2 Ir at 2.00 Å (127° apart) and 2 Y at 2.44 Å"}, "shortest_distances_of_other_pairs_Å": {"Y–Y": 3.59, "Y–Ir": 3.59, "Ir–Ir": 3.59}, "lowest_mixture_of_other_formulas": [{"formula": "IrO2", "space_group": "P4_2/mnm", "share_of_atoms": 0.545, "formation_energy_eV_per_atom": -0.949, "structure_is_from": "the Materials Project"}, {"formula": "Y2O3", "space_group": "Ia-3", "share_of_atoms": 0.455, "formation_energy_eV_per_atom": -3.871, "structure_is_from": "the Materials Project"}], "energy_above_that_mixture_meV_per_atom": -26}, "measured": ["The measured Néel temperature is about 155 K, by magnetometry, on a polycrystal (Shapiro et al., arXiv:1201.5419, 2012).", "Measured: band gap 0.4 eV (optical conductivity at low temperature)."], "structure": {"origin_choice": 2, "cell": {"a": 10.164}, "sites": [["Y", "16c", 0, 0, 0], ["Ir", "16d", 0.5, 0.5, 0.5], ["O", "8a", 0.125, 0.125, 0.125], ["O", "48f", 0.4128, 0.125, 0.125]], "relaxed_in": "r²SCAN", "before_relaxation": {"source": "a calculated one from the Materials Project", "space_group": "Fd-3m", "origin_choice": 2, "cell": {"a": 10.186}, "sites": [["Y", "16c", 0, 0, 0], ["Ir", "16d", 0.5, 0.5, 0.5], ["O", "8a", 0.125, 0.125, 0.125], ["O", "48f", 0.4121, 0.125, 0.125]]}}, "notes_on_the_results": {"notes": ["The values with spin–orbit coupling rest on a further run, with no atom moved and the spins started along c. All the others leave it out. In our tests on six compounds, our DFT code and VASP differed by 0.01 eV per atom on average in the coupling's effect on the formation energy. The states vary steeply with energy near the Fermi level, so their average can be far from the density at that level itself.", "Through its 8 O, Y shares edges with 6 Y and 6 Ir. Through its 6 O, Ir shares edges with 6 Y, and corners with 6 Ir (Ir–O–Ir 127°).", "The relaxed crystal is itself among the listed phases, one from the Materials Project, and the Materials Project or the COD lists a sample in its space group.", "The Ir ions lie on a symmetry axis and, by a rough count from the net moment, may have their d level partly filled, and no run started from a Jahn–Teller distortion that alternates from ion to ion. So r²SCAN could have missed a gap that needs such a distortion, or an order of the orbitals or charges.", "Spin–orbit coupling takes its largest spin moment from 0.50 to 0.33 μB.", "The run with the coupling was started afresh, and also from larger moments. The starts ended within 0.1 meV per atom of each other, and the first is given.", "With spin–orbit coupling, Ir's spin density can point many ways within each atom, and r²SCAN has no unique form for that. The run with it takes the locally collinear form, which follows the spin's direction at each point. The gap and Ir's spin can depend strongly on that choice, and on the code. The projected form, which is our DFT code's default and takes only the spin along one axis, tends to give narrower gaps, and the multicollinear form wider ones. None is known to be the most accurate. We haven't tested this form's energies or densities of states against another code.", "No value is given for the states at the Fermi level with spin–orbit coupling, since the states vary too steeply with energy there for an average to describe them."]}, "run_times": {"relaxation_and_ground_state": ["Our DFT code, r²SCAN single point, 4 runs (22 atoms): from 8 s (5×5×5 k-mesh, light settings) to 16 s (4×4×4 k-mesh, spin-polarised) on 4 vCPUs (AMD EPYC), summing to 50 s.", "Our DFT code, r²SCAN single point, 6 runs (spin-polarised): from 9 s (22 atoms, 7×7×7 k-mesh) to 1.7 min (44 atoms, 216 k-points) on 16 vCPUs, summing to 3.2 min.", "Our DFT code, r²SCAN relaxation, 2 runs (spin-polarised): 10 s (22 atoms, 6×6×6 k-mesh, 5 steps) and 45 s (44 atoms, 72 k-points, 6 steps) on 16 vCPUs (AMD EPYC).", "Our DFT code, r²SCAN single point with band energies, 2 runs (22 atoms, 432 k-points, spin-polarised): 8 s (bands at 12 k-points) and 15 s (bands at 47 k-points) on 16 vCPUs (AMD EPYC).", "Our DFT code, r²SCAN single point (22 atoms, 4×4×4 k-mesh, with the density of states on a finer mesh, spin-polarised): 15 s on 16 vCPUs (Intel Xeon).", "Our DFT code, r²SCAN+SOC single point, 2 runs (22 atoms, 4×4×4 k-mesh, with the density of states on a finer mesh): 91 s to 2.7 min each on 16 vCPUs (Intel Xeon).", "Together these used 2.5 vCPU-hours."]}}